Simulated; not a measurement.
{"title": "Ge₂H₆(g) + H* → GeH₃* + GeH₄(g), at a surface Ge atom on H-covered Ge(110)", "sort": "exchange with a surface group", "process": "epitaxy on Ge from the vapour, or its doping, pretreatment or contamination", "equation": "Ge₂H₆(g) + H* → GeH₃* + GeH₄(g)", "surface": "H-covered Ge(110): unreconstructed. Each dangling bond bears H. The site is a surface Ge atom. In the equation, * marks a group on the surface.", "molecules": ["digermane"], "series": [{"series": "exchange with a surface group, as the crystal changes (reaction: Ge₂H₆(g) + H* → GeH₃* + GeH₄(g); face: (110); cover of the other sites: H)", "what_changes": "the crystal", "here": "Ge, at a surface Ge atom"}, {"series": "exchange with a surface group, as the reaction changes (crystal: Ge; face: (110); cover of the other sites: H; at a surface Ge atom)", "what_changes": "the reaction", "here": "Ge₂H₆(g) + H* → GeH₃* + GeH₄(g)"}, {"series": "exchange with a surface group, as the face changes (reaction: Ge₂H₆(g) + H* → GeH₃* + GeH₄(g); crystal: Ge; cover of the other sites: H; at a surface Ge atom)", "what_changes": "the face", "here": "(110)"}], "method": {"slab": "The slab has 5 atomic layers, and was built at the bulk's r²SCAN+rVV10 lattice constants. Its lowest layer is held, as is the underside's ending of H. The top's reconstruction and cover were chosen, and weren't tested against others. For this record DFT relaxed all but the 24 held atoms of the slab's 84 (Ge₆₀H₂₄), in a periodic cell of 12.00 by 11.31 Å at 90° (1.36 nm²) that is 30 Å high.", "dft": "Plane-wave PAW DFT in our DFT code, with a cutoff of 510 eV (around which the plane waves fade out), a 2×2 mesh of k-points shifted from Γ by 0.5 and 0.5 of a step, Gaussian smearing of 0.02 eV and a dipole correction. Each gas is one molecule in a box, at the same cutoff. Structures were converged on r²SCAN+rVV10's own forces, to 0.03 eV/Å unless a doubt says otherwise, by our optimiser, in which a learned potential only chooses the next point. Each energy is then a single point with a search for lower electronic states, magnetic ones included. The values in HSE06-D3(BJ), rev-vdW-DF2, RPBE and ωB97M-V are such single points on r²SCAN+rVV10's structures, and not those methods' own minima or saddles. RPBE has no dispersion term, so can put a state that dispersion binds, as it does a large adsorbed molecule, far too high.", "search": "Paths were searched with the potential PET-MAD (PET-MAD-S 1.6, learned from r²SCAN without spin), with D3(BJ) added. From 2 choices of reacting atoms it relaxed 144 poses with the bonds half made, tried to climb from 18 of them to saddles, and drove the bonds from 10 other starts, and found 6 paths, repeats included. The choices were of these sorts: the two bonds swap partners; the molecule's Ge atom gives one of its own H atoms to the leaving group, and takes the surface's. 6 of the lowest paths were then tried in DFT. The record gives one that runs downhill from the gas if there is one, and otherwise the lowest, preferring those without side reactions. Each saddle has a negative curvature in DFT, and was followed down on both sides. A lower path, or another reaction altogether, may exist. Any barrier between the gas and the path's start wasn't searched for in DFT.", "clusters": "A value “on a cluster” is the slab's in ωB97M-V, plus the named method's less ωB97M-V's on H16Ge6, which is cut from each structure around the reacting atoms, with H on its 7 cut bonds. A gas is its own cluster. Those runs are our DFT code's, all-electron and scalar-relativistic, with the functionals in x2c-TZVPPall with added diffuse functions, and with no counterpoise correction. CCSD(T) is on restricted Hartree–Fock orbitals, with a frozen core and frozen natural orbitals, in x2c-TZVPPall, and MP2 adds the step to x2c-QZVPPall with diffuse functions, without extrapolating. Whatever the cluster leaves out, such as most of a molecule's binding by dispersion, stays the hybrid's. As a test of the cut, the change from r²SCAN+rVV10 to ωB97M-V in the barrier differs by 0.01 eV between cluster and slab, or 0% of that value.", "zero_point_terms": "They are harmonic, from the vibrations of 15 atoms at and around the reacting bonds, with all the others held. Each is for r²SCAN+rVV10's own states, and needn't suit a method whose value is between others.", "warnings": "The optimiser's points go through the program's interface for dynamics, which can warn of a trajectory's energy whenever the search jumps to an unrelated structure. A real change of electronic state at a given structure shows against its single point, and is then listed as a doubt."}, "known_errors": ["This sort of step hasn't been checked against measurements. Where 17 of our saddles' energies from the gas were set against experiments, mostly for small molecules on silicon and metals, r²SCAN+rVV10 was off by 0.38 eV on average (70% of their mean size), and too low in 16. On the same structures the error was 0.30 eV (55%) in rev-vdW-DF2, 0.28 eV (51%) in RPBE.", "In 94 random steps of this kind, a second search with two to four times the tries found a path more than 0.1 eV lower, or one with no barrier, in 6, where barriers averaged 1.0 eV. Six slower ones hadn't ended, and neither search can find a mechanism that wasn't among its routes.", "On our structures, mostly of non-metals, VASP's single points repeated 133 of r²SCAN+rVV10's barriers to 0.008 eV on average (1% of their mean size), and 159 reaction energies to 0.012 eV (1%). A finer k-mesh moved such values by under 0.01 eV on average (under 1%), and by 0.17 eV at most.", "Energies are electronic ones, extrapolated to no smearing, with no zero-point, thermal or entropy terms and no spin–orbit coupling. They hold for this slab and coverage, and the slab's size wasn't varied for this case."], "reacting_bonds": {"site_and_mechanism": "the molecule's Ge atom gives one of its own H atoms to the leaving group, and takes the surface's", "bonds_to_form": ["Ge85–Ge8", "Ge85–H83", "H90–Ge86"], "bonds_to_break": ["Ge85–Ge86", "Ge85–H90", "Ge8–H83"]}, "outcome": "Two saddles were found on the path.", "values": [{"quantity": "barrier", "definition": "The energy of saddle 1 less that of the path's start. It's the path's largest rise from a minimum to a later saddle.", "eV": {"r²SCAN+rVV10": 1.51, "CCSD(T) on a cluster": 1.67, "HSE06-D3(BJ)": 1.56, "rev-vdW-DF2": 1.35, "RPBE": 1.4, "ωB97M-V": 1.66}, "agreement": "The slab's 4 methods with dispersion span 0.31 eV, or 21% of r²SCAN+rVV10's value.", "zero_point_term_to_add_eV": {"r²SCAN+rVV10": -0.08}}, {"quantity": "saddle's energy from the gas", "definition": "The energy of saddle 1 less that of the reactants apart. It's negative where the saddle lies below the gas's level.", "eV": {"r²SCAN+rVV10": 1.26, "CCSD(T) on a cluster": 1.35, "HSE06-D3(BJ)": 1.19, "rev-vdW-DF2": 1.12, "RPBE": 1.56, "ωB97M-V": 1.35}, "agreement": "The slab's 4 methods with dispersion agree on the sign, and span 0.23 eV, or 18% of r²SCAN+rVV10's value. RPBE, without dispersion, has the same sign as r²SCAN+rVV10.", "zero_point_term_to_add_eV": {"r²SCAN+rVV10": -0.07}}, {"quantity": "reverse barrier", "definition": "The energy of saddle 1 less that of the path's end. It's the largest such rise on the way back from the path's end.", "eV": {"r²SCAN+rVV10": 1.63, "CCSD(T) on a cluster": 1.81, "HSE06-D3(BJ)": 1.75, "rev-vdW-DF2": 1.48, "RPBE": 1.41, "ωB97M-V": 1.78}, "agreement": "The slab's 4 methods with dispersion span 0.30 eV, or 18% of r²SCAN+rVV10's value.", "zero_point_term_to_add_eV": {"r²SCAN+rVV10": -0.08}}, {"quantity": "largest rise", "definition": "Each method's own largest rise from one state to a later one, between the reactants and the products, among the states that it calculated. In r²SCAN+rVV10 it's from the path's start to saddle 1.", "eV": {"r²SCAN+rVV10": 1.51, "CCSD(T) on a cluster": 1.67, "HSE06-D3(BJ)": 1.56, "rev-vdW-DF2": 1.35, "RPBE": 1.56, "ωB97M-V": 1.66}, "agreement": "The slab's 4 methods with dispersion span 0.31 eV, or 21% of r²SCAN+rVV10's value.", "zero_point_term_to_add_eV": {"r²SCAN+rVV10": -0.08}}, {"quantity": "adsorption energy", "definition": "The energy of the path's start less that of the reactants apart. It's negative where the gas binds, before it reacts. Only places near the reacting sites were searched.", "eV": {"r²SCAN+rVV10": -0.24, "CCSD(T) on a cluster": -0.31, "HSE06-D3(BJ)": -0.37, "rev-vdW-DF2": -0.23, "RPBE": 0.17, "ωB97M-V": -0.31}, "agreement": "The slab's 4 methods with dispersion agree on the sign, and span 0.14 eV, or 58% of r²SCAN+rVV10's value. RPBE, without dispersion, has the opposite sign to r²SCAN+rVV10.", "zero_point_term_to_add_eV": {"r²SCAN+rVV10": 0.02}}, {"quantity": "reaction energy", "definition": "The energy of the products apart less that of the reactants apart. It's negative where the step releases energy. The surface after was relaxed from this path's end, and may not be in its lowest form.", "eV": {"r²SCAN+rVV10": -0.22, "CCSD(T) on a cluster": -0.27, "HSE06-D3(BJ)": -0.33, "rev-vdW-DF2": -0.23, "RPBE": 0.05, "ωB97M-V": -0.25}, "agreement": "The slab's 4 methods with dispersion agree on the sign, and span 0.11 eV, or 50% of r²SCAN+rVV10's value. RPBE, without dispersion, has the opposite sign to r²SCAN+rVV10.", "zero_point_term_to_add_eV": {"r²SCAN+rVV10": -0.01}}, {"quantity": "reaction energy before anything leaves", "definition": "The energy of the path's end less that of the reactants apart.", "eV": {"r²SCAN+rVV10": -0.36, "CCSD(T) on a cluster": -0.45, "HSE06-D3(BJ)": -0.56, "rev-vdW-DF2": -0.37, "RPBE": 0.15, "ωB97M-V": -0.43}, "agreement": "The slab's 4 methods with dispersion agree on the sign, and span 0.20 eV, or 56% of r²SCAN+rVV10's value. RPBE, without dispersion, has the opposite sign to r²SCAN+rVV10.", "zero_point_term_to_add_eV": {"r²SCAN+rVV10": 0.01}}, {"quantity": "desorption energy of what leaves", "definition": "The energy of the products apart less that of the path's end. It includes the surface's relaxation afterwards, and no barrier to it was searched for.", "eV": {"r²SCAN+rVV10": 0.14, "CCSD(T) on a cluster": 0.18, "HSE06-D3(BJ)": 0.22, "rev-vdW-DF2": 0.14, "RPBE": -0.1, "ωB97M-V": 0.18}, "agreement": "The slab's 4 methods with dispersion agree on the sign, and span 0.08 eV, or 57% of r²SCAN+rVV10's value. RPBE, without dispersion, has the opposite sign to r²SCAN+rVV10.", "zero_point_term_to_add_eV": {"r²SCAN+rVV10": -0.02}}], "rate_constants": {"about": "log₁₀ of rates in s⁻¹ over one saddle at one site, by harmonic transition-state theory. Each takes its method's energies, and r²SCAN+rVV10's quantum vibrations of the atoms that the zero-point terms cover, with those under 50 cm⁻¹ raised to that. The spread is that of the methods with dispersion. It isn't the whole error, since tunnelling, other paths, anharmonic motion and the other atoms' entropy are left out. None is given where a barrier is too low for the theory, or from a molecule that the method binds by under 3kT. They haven't been checked against measurements, and aren't rates of growth or etching.", "tables": [{"of": "From the gas over saddle 1. It's for a free site and an ideal gas at 1 Torr, and holds while adsorbed molecules mostly desorb again. None is given where they would mostly fill the site.", "rates": [{"celsius": 300, "log10_per_second": {"r²SCAN+rVV10": -8.3, "CCSD(T) on a cluster": -9.1, "HSE06-D3(BJ)": -7.6, "rev-vdW-DF2": -7.0, "RPBE": -10.9, "ωB97M-V": -9.1}, "spread_in_decades": 2.1}, {"celsius": 400, "log10_per_second": {"r²SCAN+rVV10": -6.5, "CCSD(T) on a cluster": -7.2, "HSE06-D3(BJ)": -6.0, "rev-vdW-DF2": -5.4, "RPBE": -8.8, "ωB97M-V": -7.2}, "spread_in_decades": 1.8}, {"celsius": 500, "log10_per_second": {"r²SCAN+rVV10": -5.2, "CCSD(T) on a cluster": -5.8, "HSE06-D3(BJ)": -4.8, "rev-vdW-DF2": -4.3, "RPBE": -7.2, "ωB97M-V": -5.8}, "spread_in_decades": 1.5}]}, {"of": "From the path's start over saddle 1. The molecule can desorb instead, so this doesn't rank gases by how readily they react.", "rates": [{"celsius": 300, "log10_per_second": {"r²SCAN+rVV10": 0.4, "CCSD(T) on a cluster": -1.1, "HSE06-D3(BJ)": -0.1, "rev-vdW-DF2": 1.7, "RPBE": null, "ωB97M-V": -1.0}, "spread_in_decades": 2.8}, {"celsius": 400, "log10_per_second": {"r²SCAN+rVV10": 2.3, "CCSD(T) on a cluster": 1.1, "HSE06-D3(BJ)": 1.9, "rev-vdW-DF2": 3.4, "RPBE": null, "ωB97M-V": 1.1}, "spread_in_decades": 2.3}, {"celsius": 500, "log10_per_second": {"r²SCAN+rVV10": 3.7, "CCSD(T) on a cluster": 2.6, "HSE06-D3(BJ)": 3.3, "rev-vdW-DF2": 4.7, "RPBE": null, "ωB97M-V": 2.7}, "spread_in_decades": 2.1}]}, {"of": "Backwards from the path's end over saddle 1. The molecule can desorb instead, so this doesn't rank gases by how readily they react.", "rates": [{"celsius": 300, "log10_per_second": {"r²SCAN+rVV10": null, "CCSD(T) on a cluster": -3.2, "HSE06-D3(BJ)": -2.6, "rev-vdW-DF2": null, "RPBE": null, "ωB97M-V": -3.0}}, {"celsius": 400, "log10_per_second": {"r²SCAN+rVV10": null, "CCSD(T) on a cluster": null, "HSE06-D3(BJ)": -0.4, "rev-vdW-DF2": null, "RPBE": null, "ωB97M-V": null}}]}]}, "states": {"about": "All of these are r²SCAN+rVV10's, unless a key names another method. An atom's number is its place in the cell, and a bonded neighbour is any atom within about 1.3 times the sum of the covalent radii, which at a saddle can be a mere contact. Energies count from the surface before the step, with any arriving gas far away. An imaginary wavenumber is from DFT's curvature along a direction that the optimiser's model gave, so its size is a lower limit. Stiff vibrations are the harmonic ones above 1300 cm⁻¹, of the atoms around the reacting bonds alone. Bader's charges are left out where their basins were doubtful, and on a slab with covalent bonds between like atoms, where their signs can mislead. Löwdin's are on another scale, and are too positive by the electrons that their orbitals miss, as their mean shows. A slab's gap and edges are those of the whole thin slab at its k-points, surface states and underside included, so they aren't the material's own. Those points omit Γ, so they can overstate even the slab's gap, and serve only to compare states. Where a molecule has no bound empty level, its LUMO is a state of its box. The dipole is the whole cell's, and is positive where its positive end is on top.", "in_order": [{"state": "the surface before the step", "is": "a minimum", "lengths_Å": {"Ge8–H83": 1.54}, "stiff_vibrations_per_cm": [2039, 2040, 2044], "bonded_neighbours_Å": {"Ge8": "H83 1.54, Ge5 2.43, Ge4 2.43, Ge20 2.44", "H83": "Ge8 1.54"}, "loewdin_charges_e": {"Ge8": 0.09, "H83": -0.02, "mean of all atoms": 0.03}, "gap_eV": {"r²SCAN+rVV10": 2.12, "HSE06-D3(BJ)": 2.48}, "band_edges_from_the_vacuum_eV": {"r²SCAN+rVV10": {"highest_filled": -4.96, "lowest_empty": -2.84}, "HSE06-D3(BJ)": {"highest_filled": -5.13, "lowest_empty": -2.65}}, "dipole_e_Å": 0.01}, {"state": "the arriving gas", "is": "a molecule of Ge₂H₆", "lengths_Å": {"H90–Ge86": 3.26, "Ge85–Ge86": 2.4, "Ge85–H90": 1.52}, "stiff_vibrations_per_cm": [2136, 2141, 2145, 2146, 2155, 2156], "bonded_neighbours_Å": {"Ge85": "H92 1.52, H91 1.52, H90 1.52, Ge86 2.40", "Ge86": "H88 1.52, H89 1.52, H87 1.52, Ge85 2.40", "H90": "Ge85 1.52"}, "loewdin_charges_e": {"Ge85": 0.28, "Ge86": 0.28, "H90": -0.04, "mean of all atoms": 0.04}, "homo_lumo_gap_eV": {"r²SCAN+rVV10": 6.99, "HSE06-D3(BJ)": 7.16}}, {"state": "the path's start", "is": "a minimum", "energy_eV": -0.24, "lengths_Å": {"Ge85–Ge8": 4.37, "Ge85–H83": 3.39, "H90–Ge86": 3.25, "Ge85–Ge86": 2.4, "Ge85–H90": 1.52, "Ge8–H83": 1.54}, "bonded_neighbours_Å": {"Ge8": "H83 1.54, Ge5 2.43, Ge20 2.43, Ge4 2.43", "H83": "Ge8 1.54", "Ge85": "H92 1.52, H90 1.52, H91 1.52, Ge86 2.40", "Ge86": "H87 1.52, H88 1.52, H89 1.52, Ge85 2.40", "H90": "Ge85 1.52"}, "loewdin_charges_e": {"Ge8": 0.09, "H83": -0.03, "Ge85": 0.26, "Ge86": 0.27, "H90": -0.03, "mean of all atoms": 0.03}, "gap_eV": {"r²SCAN+rVV10": 2.12, "HSE06-D3(BJ)": 2.48}, "dipole_e_Å": 0.01}, {"state": "saddle 1", "is": "a saddle", "energy_eV": 1.26, "lengths_Å": {"Ge85–Ge8": 4.16, "Ge85–H83": 3.02, "H90–Ge86": 2.21, "Ge85–Ge86": 2.65, "Ge85–H90": 1.56, "Ge8–H83": 1.54}, "angles_deg": {"Ge86–Ge85–Ge8": 106, "H90–Ge85–Ge8": 163, "H83–Ge8–Ge85": 35, "Ge86–Ge85–H83": 120, "H90–Ge85–H83": 171, "Ge8–H83–Ge85": 129, "Ge85–Ge86–H90": 36, "Ge85–H90–Ge86": 87}, "imaginary_wavenumber_per_cm": 307, "bonded_neighbours_Å": {"Ge8": "H83 1.54, Ge5 2.43, Ge4 2.43, Ge20 2.43", "H83": "Ge8 1.54", "Ge85": "H92 1.55, H91 1.55, H90 1.56, Ge86 2.65", "Ge86": "H89 1.53, H88 1.53, H87 1.53, Ge85 2.65", "H90": "Ge85 1.56"}, "loewdin_charges_e": {"Ge8": 0.09, "H83": -0.03, "Ge85": 0.05, "Ge86": 0.44, "H90": 0.0, "mean of all atoms": 0.03}, "gap_eV": {"r²SCAN+rVV10": 2.12, "HSE06-D3(BJ)": 2.48}, "dipole_e_Å": 0.02}, {"state": "intermediate 1", "is": "a minimum", "energy_eV": 0.95, "lengths_Å": {"Ge85–Ge8": 2.94, "Ge85–H83": 1.7, "H90–Ge86": 1.52, "Ge85–Ge86": 3.95, "Ge85–H90": 3.06, "Ge8–H83": 1.73}}, {"state": "saddle 2", "is": "a saddle", "energy_eV": 1.02, "lengths_Å": {"Ge85–Ge8": 2.73, "Ge85–H83": 1.56, "H90–Ge86": 1.52, "Ge85–Ge86": 4.33, "Ge85–H90": 3.41, "Ge8–H83": 2.22}, "angles_deg": {"Ge86–Ge85–Ge8": 101, "H90–Ge85–Ge8": 106, "H83–Ge8–Ge85": 35, "Ge86–Ge85–H83": 153, "H90–Ge85–H83": 159, "Ge8–H83–Ge85": 91, "Ge85–Ge86–H90": 44, "Ge85–H90–Ge86": 118}, "imaginary_wavenumber_per_cm": 374, "bonded_neighbours_Å": {"Ge8": "Ge4 2.43, Ge5 2.44, Ge20 2.46, Ge85 2.73", "H83": "Ge85 1.56", "Ge85": "H92 1.55, H91 1.55, H83 1.56, Ge8 2.73", "Ge86": "H89 1.52, H90 1.52, H88 1.52, H87 1.52", "H90": "Ge86 1.52"}, "loewdin_charges_e": {"Ge8": 0.16, "H83": -0.01, "Ge85": 0.06, "Ge86": 0.37, "H90": -0.05, "mean of all atoms": 0.03}, "gap_eV": {"r²SCAN+rVV10": 1.86, "HSE06-D3(BJ)": 2.24}, "dipole_e_Å": -0.03}, {"state": "the path's end", "is": "a minimum", "energy_eV": -0.36, "lengths_Å": {"Ge85–Ge8": 2.43, "Ge85–H83": 1.52, "H90–Ge86": 1.52, "Ge85–Ge86": 4.58, "Ge85–H90": 3.71, "Ge8–H83": 3.37}, "bonded_neighbours_Å": {"Ge8": "Ge85 2.43, Ge4 2.44, Ge5 2.44, Ge20 2.45", "H83": "Ge85 1.52", "Ge85": "H83 1.52, H92 1.53, H91 1.53, Ge8 2.43", "Ge86": "H89 1.52, H90 1.52, H88 1.52, H87 1.52", "H90": "Ge86 1.52"}, "loewdin_charges_e": {"Ge8": 0.0, "H83": -0.04, "Ge85": 0.26, "Ge86": 0.37, "H90": -0.05, "mean of all atoms": 0.03}, "gap_eV": {"r²SCAN+rVV10": 2.1, "HSE06-D3(BJ)": 2.46}, "dipole_e_Å": 0.01}, {"state": "the surface after the step", "is": "a minimum", "lengths_Å": {"Ge85–Ge8": 2.43, "Ge85–H83": 1.52, "Ge8–H83": 3.37}, "stiff_vibrations_per_cm": [2033, 2038, 2111, 2127, 2150], "bonded_neighbours_Å": {"Ge8": "Ge85 2.43, Ge4 2.44, Ge5 2.44, Ge20 2.45", "H83": "Ge85 1.52", "Ge85": "H83 1.52, H92 1.53, H91 1.53, Ge8 2.43"}, "loewdin_charges_e": {"Ge8": 0.0, "H83": -0.04, "Ge85": 0.27, "mean of all atoms": 0.03}, "gap_eV": {"r²SCAN+rVV10": 2.1, "HSE06-D3(BJ)": 2.46}, "band_edges_from_the_vacuum_eV": {"r²SCAN+rVV10": {"highest_filled": -4.97, "lowest_empty": -2.86}, "HSE06-D3(BJ)": {"highest_filled": -5.14, "lowest_empty": -2.68}}, "dipole_e_Å": 0.0}, {"state": "the leaving gas", "is": "a molecule of GeH₄", "lengths_Å": {"H90–Ge86": 1.52}, "stiff_vibrations_per_cm": [2164, 2175, 2175, 2176], "bonded_neighbours_Å": {"Ge86": "H90 1.52, H88 1.52, H89 1.52, H87 1.52", "H90": "Ge86 1.52"}, "loewdin_charges_e": {"Ge86": 0.39, "H90": -0.04, "mean of all atoms": 0.04}, "homo_lumo_gap_eV": {"r²SCAN+rVV10": 8.5, "HSE06-D3(BJ)": 8.66}}]}, "structures": {"about": "Positions in Å of the reacting groups and the atoms that hold them, with the vacuum along +z. The slab is periodic in its plane, so two bonded atoms may be printed a cell apart. The minima and saddles are r²SCAN+rVV10's.", "the path's start": "Ge4 2.01 4.27 15.20; Ge5 6.00 4.26 15.19; Ge8 4.01 5.65 15.18; Ge20 4.00 7.07 13.21; H83 4.03 6.57 16.42; Ge85 2.19 5.77 19.15; Ge86 0.13 4.57 19.29; H87 -0.12 3.77 18.02; H88 0.16 3.60 20.47; H89 -1.04 5.53 19.48; H90 2.55 6.36 20.51; H91 3.32 4.85 18.71; H92 2.08 6.92 18.15", "saddle 1": "Ge4 2.01 4.27 15.20; Ge5 6.00 4.26 15.19; Ge8 4.01 5.65 15.19; Ge20 4.00 7.07 13.21; H83 4.03 6.56 16.43; Ge85 2.74 6.10 19.12; Ge86 0.41 4.85 19.30; H87 0.11 4.20 17.95; H88 0.47 3.77 20.37; H89 -0.68 5.86 19.63; H90 1.91 6.01 20.44; H91 2.85 4.60 18.73; H92 1.68 6.63 18.12", "saddle 2": "Ge4 1.99 4.22 15.18; Ge5 6.01 4.24 15.19; Ge8 3.99 5.60 15.24; Ge20 4.00 7.07 13.27; H83 4.77 7.26 16.50; Ge85 3.89 6.79 17.70; Ge86 0.39 4.91 19.42; H87 -0.05 4.12 18.20; H88 -0.32 4.37 20.65; H89 0.02 6.38 19.23; H90 1.89 4.79 19.60; H91 4.25 5.29 17.86; H92 2.45 6.80 17.14", "the path's end": "Ge4 2.01 4.23 15.17; Ge5 5.99 4.26 15.19; Ge8 3.99 5.65 15.23; Ge20 4.00 7.08 13.25; H83 4.39 8.10 17.50; Ge85 3.83 6.69 17.42; Ge86 0.40 4.35 19.36; H87 -0.17 3.77 18.07; H88 -0.19 3.61 20.55; H89 0.07 5.83 19.45; H90 1.91 4.17 19.36; H91 4.59 5.80 18.40; H92 2.36 6.74 17.85"}, "run_times": ["relaxations with the learned potential PET-MAD and D3(BJ) (84 atoms): 24 s on 8 vCPUs (AMD EPYC).", "search for the step's paths with the learned potential PET-MAD and D3(BJ) (92 atoms): 3,417 s on 16 vCPUs (AMD EPYC).", "r²SCAN+rVV10 relaxation in our DFT code, with the learned potential PET-MAD choosing the steps, 5 runs (84 to 92 atoms): 70 to 165 s each on 16 vCPUs (AMD EPYC).", "r²SCAN+rVV10 single point in our DFT code, with a search for lower electronic states, 10 runs (84 to 92 atoms): 120 to 214 s each on 16 vCPUs (AMD EPYC, Intel Xeon).", "r²SCAN+rVV10 relaxation of a molecule in our DFT code, with the learned potential PET-MAD choosing the steps, 2 runs (5 to 8 atoms): 19 to 21 s each on 8 vCPUs (AMD EPYC).", "r²SCAN+rVV10 single point of a molecule in our DFT code, with a search for lower electronic states, 2 runs (5 to 8 atoms): 20 to 21 s each on 8 vCPUs (AMD EPYC).", "r²SCAN+rVV10 search for saddles and their ends in our DFT code, with the learned potential PET-MAD choosing the steps (92 atoms): 2,274 s on 16 vCPUs (AMD EPYC).", "rev-vdW-DF2 single point of a molecule in our DFT code, with a search for lower electronic states, 2 runs (5 to 8 atoms): 11 to 14 s each on 8 vCPUs (AMD EPYC).", "RPBE single point of a molecule in our DFT code, with a search for lower electronic states, 2 runs (5 to 8 atoms): 6 to 7 s each on 8 vCPUs (AMD EPYC).", "HSE06-D3(BJ) single point of a molecule in our DFT code, with a search for lower electronic states, 2 runs (5 to 8 atoms): 13 to 18 s each on 8 vCPUs (AMD EPYC).", "ωB97M-V single point of a molecule in our DFT code, with a search for lower electronic states, 2 runs (5 to 8 atoms): 35 to 39 s each on 8 vCPUs (AMD EPYC).", "rev-vdW-DF2 single point in our DFT code, with a search for lower electronic states (84 atoms): 78 s on 16 vCPUs (AMD EPYC).", "RPBE single point in our DFT code, with a search for lower electronic states (84 atoms): 113 s on 16 vCPUs (AMD EPYC).", "HSE06-D3(BJ) single point in our DFT code, with a search for lower electronic states (84 atoms): 20 s on one H200.", "ωB97M-V single point in our DFT code, with a search for lower electronic states (84 atoms): 64 s on one H200.", "rev-vdW-DF2 single points on 5 structures in our DFT code, with a search for lower electronic states (92 atoms): 501 s on 16 vCPUs (AMD EPYC).", "RPBE single points on 5 structures in our DFT code, with a search for lower electronic states (92 atoms): 379 s on 16 vCPUs (AMD EPYC).", "HSE06-D3(BJ) single points on 5 structures in our DFT code, with a search for lower electronic states (92 atoms): 101 s on one H200.", "ωB97M-V single points on 5 structures in our DFT code, with a search for lower electronic states (92 atoms): 314 s on one H200.", "r²SCAN+rVV10 force constants by finite differences in our DFT code, 6 runs (84 to 92 atoms): 544 to 1,653 s each on 16 vCPUs (AMD EPYC, Intel Xeon).", "r²SCAN+rVV10 force constants by finite differences in our DFT code, 2 runs (5 to 8 atoms): 70 to 106 s each on 8 vCPUs (AMD EPYC).", "single points of a molecule or a capped cluster in HSE06-D3(BJ), ωB97M-V, r²SCAN+rVV10, in a triple-zeta basis, in our DFT code, 8 runs (5 to 22 atoms): 7 to 74 s each on 8 vCPUs (AMD EPYC, Intel Xeon).", "CCSD(T) of a molecule or a capped cluster in a triple-zeta basis, with MP2 in a quadruple-zeta one, in our DFT code, 2 runs (14 to 17 atoms): 37 to 67 s each on 16 vCPUs (AMD EPYC).", "CCSD(T) of a molecule or a capped cluster in a triple-zeta basis, with MP2 in a quadruple-zeta one, in our DFT code, 2 runs (5 to 8 atoms): 5 to 20 s each on 8 vCPUs (AMD EPYC).", "CCSD(T) of a molecule or a capped cluster in a triple-zeta basis, with MP2 in a quadruple-zeta one, in our DFT code, 4 runs (22 atoms): 59 to 82 s each on 32 vCPUs (AMD EPYC)."]}